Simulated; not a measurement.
{"film": "amorphous In–Ga–Zn oxide (In:Ga:Zn = 1:1:2)", "defect": "one H in an oxygen vacancy", "method": "Plane-wave PAW DFT in our DFT code, at the one k-point (¼, ¼, ¼) and at the film's own fixed lattice. r²SCAN found the structures, with the middle of a smooth cutoff at 330 eV in the searches and then at 540 eV. HSE06, DD-PBE0 and HISS are single points at those structures, at 510 eV. DD-PBE0 has 1/ε∞ = 0.28 of exact exchange, by the film's calculated ε∞, and HISS is a double range-separated hybrid. An even number of electrons was relaxed without spin, and then tested for a lower magnetic state in r²SCAN, but in the hybrids only at saddles with a narrow gap. \"HSE06, relaxed\" is no single point, but has each structure converged again in HSE06. At each charge DFT relaxed starting structures about the site, and for a full shell that stayed there a learned potential proposed more. The lowest form at the site was taken, which needn't be the lowest in the cell. Where hops were searched, it then settled, step by step, into any lower minimum that it reaches with its electrons kept, either over less than 0.2 eV or, if that minimum is no hop away, by a way no higher than its lowest hop. Values are for the settled form unless they say otherwise. Only forms with the H on metal were searched, and a hydroxyl beside trapped electrons may lie lower. Further electrons count as the defect's if a metal within 4.2 Å of the H has a good share of them, so their trap may be a new bond beside it. Some starts at −1 moved metals or an O by 1 to 3 Å to make room for one, and how fast such a form arises is unknown. The learned potential followed up only the first round of those starts, and only where that gave a new or lower form. A formation energy has the Fermi level at the conduction edge, counts O from ½O₂ and H from ½H₂ at rest, and has Kumagai and Oba's correction for a charge's images. A level (q/q′) is the Fermi level at which those charges tie. Levels are counted from the same method's conduction edge in the perfect cell, with its atoms at rest, so a negative one is in the gap and a positive one in the band. A hop moves an O or H by over 1.5 Å to another site, or changes what an H is bonded to. It keeps any trapped electrons at every minimum and saddle on its way, and in r²SCAN has a barrier back of at least 0.15 eV. Its barrier is r²SCAN's highest saddle over the start, with no zero-point energy or correction for images. Where it has several, those within 0.1 eV of that one were tested too, and some lower ones, as where its prefactor is large. Its rate adds the waiting time over any of them that lengthens the wait by a quarter or more in some method. An untested one may still be the slowest. A rate is along that one way, and counts no time in any minimum but the start. A hop's end may fall further. A single hop may be undone, so these aren't the activation energies of diffusion. Rates are from harmonic transition-state theory with quantum modes and no thermal expansion, times Skodje and Truhlar's tunnelling factor for a parabolic barrier. A prefactor is one saddle's rate divided by exp(−barrier/kT), so it includes the zero-point energy, which the barrier leaves out. Every method's rate has r²SCAN's prefactor, in which any other mode within 15 cm⁻¹ of zero counts as 15. A site that has no such form, as one that traps nothing, has no value. A hop is a site's lowest of its sort in r²SCAN, even where the defect would sooner ionise. A site has no value where none of that sort was converged, and may have none where its search suggests a lower one, so those that have one needn't be typical. Nor has it one in a method in which the hop is shallow, with a filled level at its start or a counted saddle over the conduction edge or within 0.3 eV of it. Two sites of a cell that give the same values, as where they lead to one form, count once. Each quantity is over the sites that have it in all the methods shown, and a method that lacks over a fifth of its sites isn't shown. Sites are grouped by the metals about the vacant site, the hydroxyl's O or the hydride, and for a level about the O that was taken out.", "film's_making": "The film is modelled by 8 cubic, periodic and stoichiometric cells of 162 atoms, with no surface and no hydrogen of their own. A learned potential cooled each from a melt, at 30 K/ps from 1,900 to 700 K, at no pressure. Most compositions were cooled more slowly, but those like this one then tend to crystallise. r²SCAN relaxed the cells to zero pressure, though a cube keeps a shear stress of about 1 GPa, and aged them: it put a vacancy (neutral, and +2) or a proton at each O, or a hydride beside each metal atom, relaxed, undid that and relaxed again, and kept any form that was over 0.04 eV lower with no O–O or metal–metal bond. A wider search can still find lower ones. A sputtered or ALD film isn't made so, and its structure may differ.", "known_errors": {"levels": "At 34 sites r²SCAN's search was repeated with twice the effort and another seed. Of their 60 forms, 49 kept their energy within 0.05 eV. Seven came out lower, by up to 0.4 eV (about 30% of r²SCAN's gap), and four higher, by up to 0.75. Forms in five compositions were relaxed again in cells eight times as large, in r²SCAN at the lower cutoff and with no new search. Some bare vacancies then gave their electrons to the band, and fell by 0.4 to 1.5 eV (30% of r²SCAN's gap or more), so the small cell can hold forms that a film wouldn't. They were all three neutral ones whose filled level lay within 0.3 eV of the conduction edge, three of 13 from there to 0.7, and seven of nine at +1 within 0.6, but none of 13 deeper forms. With electrons kept at the defect, 39 levels moved by 0.05 eV (root mean square; 4% of that gap), and 81 formation energies by 0.06, but 20 others, in which more than five atoms move over 0.5 Å, by 0.18 (15%). At the same structures, 16 r²SCAN levels differed in VASP by 0.04 eV, and 40 formation energies by 0.07 (root mean squares; 3 and 5% of the gap). From each method's conduction edge, 29 levels lay on average 0.57 eV higher in r²SCAN than in the RPA with G₀W₀'s edge, and 0.40 higher in HSE06 (19 and 14% of G₀W₀'s gap). DD-PBE0's and HISS's differed from the RPA's by 2 and 5% of it (root mean squares), though their gaps are 17% wider. Those tests were made before starts that rearrange the film were added at −1. With about twice the starts, that form's energy then stayed within 0.05 eV at 11 of 16 sites, fell at two, by up to 0.7 eV (about half of r²SCAN's gap), and rose at three, by up to 0.5. In cells eight times as large, 20 forms with two electrons trapped beside one H were relaxed again too. Five of the nine whose filled level lay over r²SCAN's conduction edge or within 0.3 eV of it gave them to the band, but none of 11 deeper ones. With their electrons kept, their levels moved by 0.05 eV (root mean square; 3% of r²SCAN's gap). ", "hops": "At 34 sites r²SCAN's search was repeated with twice the effort and another seed. Of their 50 lowest barriers, 37 stayed within 0.05 eV. The rest moved by a median of 24%, and three several-fold, mostly as the defect began in another form. At the full cutoff and with opposite finite differences, 12 hops' r²SCAN prefactors moved by 0.08 of a decade (root mean square; 20%), but the harmonic approximation itself wasn't tested. Converged again in cells eight times as large, in r²SCAN at the lower cutoff, 61 barriers moved by 0.10 eV (root mean square; 12% of their mean), and most where the defect rearranges the film widely. Nine more had saddles whose filled level lay over r²SCAN's conduction edge or within 0.3 eV of it, and at least four of those ionised. Even with their electrons kept at the defect, the nine fell by 25% on average (17% in HSE06 at those structures), and two by over 75%. At the same structures, 31 r²SCAN barriers differed in VASP by 0.05 eV (root mean square; 6%). Against the RPA at the same structures, 36 barriers of defects with H were on average 12% lower in r²SCAN, and 7 to 8% in HSE06 and DD-PBE0, while HISS's scattered by 12%. For 24 of bare vacancies, the root mean square difference was 5% in HSE06 and DD-PBE0, 10% in r²SCAN and 14% in HISS."}, "lab_check": {"levels": "We found no measured thermodynamic level or formation energy of this defect in an amorphous film, so those and their trends with composition are unchecked. In crystalline ZnO, r²SCAN makes H on an O site a shallow donor, as is observed. Five of hydrogen's harmonic wavenumbers in crystalline ZnO and In₂O₃ were 5.3% from measured ones in r²SCAN (root mean square, with the stretches' anharmonicity taken out), which just misses our bar of 5%. This defect's two were 8% low and 5% high. HSE06's gap of amorphous InGaZnO₄ is 21% under measured ones, and DD-PBE0's and HISS's are 8 to 9% over.", "hops": "We found no measured barrier or rate that is known to be this defect's, so these values are unchecked. Models of films' anneals and transistors' drift that were built on like calculations have missed their tests against measurements."}, "density_g/cm³": 5.67, "sites": "24 in 8 cells, each chosen at random, apart from its cell's others", "of_which_are_in_a_lower_form_of_their_cell,_to_which_the_defect_led,_and_needn't_be_typical": 2, "mean_gap_eV": {"r²SCAN": 1.36, "HSE06": 2.49, "DD-PBE0": 3.48, "HISS": 3.4, "HSE06, relaxed": 2.54}, "sites_that_trap_no_further_electrons_in_r²SCAN,_which_alone_searched_them": 0, "other_sites_by_their_stable_charge_at_the_conduction_edge,_before_any_hop": {"r²SCAN": {"+1": 24}, "HSE06": {"+1": 24}, "DD-PBE0": {"+1": 17, "−1": 7}, "HISS": {"+1": 20, "−1": 4}, "HSE06, relaxed": {"+1": 22}}, "the level (+1/−1) from the conduction edge, in eV": {"sites": 22, "mean": {"r²SCAN": 0.73, "HSE06": 0.52, "DD-PBE0": 0.12, "HISS": 0.25, "HSE06, relaxed": 0.49}, "standard_deviation": {"r²SCAN": 0.22, "HSE06": 0.23, "DD-PBE0": 0.23, "HISS": 0.25, "HSE06, relaxed": 0.23}, "least": {"r²SCAN": 0.36, "HSE06": 0.13, "DD-PBE0": -0.26, "HISS": -0.15, "HSE06, relaxed": 0.1}, "most": {"r²SCAN": 1.3, "HSE06": 1.1, "DD-PBE0": 0.7, "HISS": 0.81, "HSE06, relaxed": 1.06}, "HSE06's_mean_by_the_metals": {"Ga2Zn": "0.54 at 4 sites", "GaZn2": "0.69 at 3 sites", "In2Zn2": "0.56 at 3 sites", "InGaZn2": "0.53 at 6 sites", "InZn2": "0.41 at 3 sites"}, "note": "At 1 of the film's sites the form at charge −1 lies over 1 eV above another trap that its search found, and such sites raise the mean. At 10 of those 22 sites it rests on a form that is shallow in r²SCAN, with a filled level over the conduction edge or within 0.3 eV of it, and half or more of such forms ionised in a larger cell."}, "the level (+1/−1) from the conduction edge once each charge has made the most downhill of its lowest few hops, if any, in eV": {"sites": 21, "mean": {"r²SCAN": 0.85, "HSE06": 0.67, "DD-PBE0": 0.26, "HISS": 0.35, "HSE06, relaxed": 0.63}, "standard_deviation": {"r²SCAN": 0.24, "HSE06": 0.24, "DD-PBE0": 0.24, "HISS": 0.25, "HSE06, relaxed": 0.24}, "least": {"r²SCAN": 0.43, "HSE06": 0.24, "DD-PBE0": -0.18, "HISS": -0.11, "HSE06, relaxed": 0.21}, "most": {"r²SCAN": 1.35, "HSE06": 1.16, "DD-PBE0": 0.75, "HISS": 0.82, "HSE06, relaxed": 1.12}, "HSE06's_mean_by_the_metals": {"Ga2Zn": "0.58 at 3 sites", "GaZn2": "0.87 at 3 sites", "In2Zn2": "0.74 at 3 sites", "InGaZn2": "0.72 at 6 sites", "InZn2": "0.49 at 3 sites"}, "note": "At 1 of the film's sites the form at charge −1 lies over 1 eV above another trap that its search found, and such sites raise the mean. At 10 of those 21 sites it rests on a form that is shallow in r²SCAN, with a filled level over the conduction edge or within 0.3 eV of it, and half or more of such forms ionised in a larger cell."}, "the formation energy at charge +1, in eV": {"sites": 24, "mean": {"r²SCAN": 3.08, "HSE06": 3.16, "DD-PBE0": 3.61, "HISS": 3.79, "HSE06, relaxed": 3.19}, "standard_deviation": {"r²SCAN": 0.36, "HSE06": 0.38, "DD-PBE0": 0.38, "HISS": 0.4, "HSE06, relaxed": 0.37}, "least": {"r²SCAN": 2.39, "HSE06": 2.46, "DD-PBE0": 2.89, "HISS": 3.0, "HSE06, relaxed": 2.49}, "most": {"r²SCAN": 3.79, "HSE06": 3.93, "DD-PBE0": 4.38, "HISS": 4.58, "HSE06, relaxed": 3.95}, "HSE06's_mean_by_the_metals": {"Ga2Zn": "3.48 at 4 sites", "GaZn2": "3.07 at 3 sites", "In2Zn2": "3.14 at 4 sites", "InGaZn2": "3.22 at 6 sites", "InZn2": "2.72 at 3 sites"}}, "the formation energy at charge −1, in eV": {"sites": 22, "mean": {"r²SCAN": 4.56, "HSE06": 4.23, "DD-PBE0": 3.88, "HISS": 4.31, "HSE06, relaxed": 4.19}, "standard_deviation": {"r²SCAN": 0.46, "HSE06": 0.51, "DD-PBE0": 0.52, "HISS": 0.57, "HSE06, relaxed": 0.51}, "least": {"r²SCAN": 3.75, "HSE06": 3.32, "DD-PBE0": 2.93, "HISS": 3.23, "HSE06, relaxed": 3.29}, "most": {"r²SCAN": 5.34, "HSE06": 4.96, "DD-PBE0": 4.62, "HISS": 5.1, "HSE06, relaxed": 4.93}, "HSE06's_mean_by_the_metals": {"Ga2Zn": "4.55 at 4 sites", "GaZn2": "4.45 at 3 sites", "In2Zn2": "4.28 at 3 sites", "InGaZn2": "4.28 at 6 sites", "InZn2": "3.55 at 3 sites"}, "note": "At 1 of the film's sites the form at charge −1 lies over 1 eV above another trap that its search found, and such sites raise the mean. At 10 of those 22 sites it rests on a form that is shallow in r²SCAN, with a filled level over the conduction edge or within 0.3 eV of it, and half or more of such forms ionised in a larger cell."}, "the trapped electrons' Kohn–Sham level, where it's the highest filled one, at charge −1, from the conduction edge, in eV": {"sites": 22, "mean": {"r²SCAN": -0.34, "HSE06": -1.0, "DD-PBE0": -1.88, "HISS": -1.53, "HSE06, relaxed": -1.04}, "standard_deviation": {"r²SCAN": 0.27, "HSE06": 0.33, "DD-PBE0": 0.35, "HISS": 0.39, "HSE06, relaxed": 0.3}, "least": {"r²SCAN": -0.84, "HSE06": -1.52, "DD-PBE0": -2.42, "HISS": -2.11, "HSE06, relaxed": -1.53}, "most": {"r²SCAN": 0.37, "HSE06": -0.09, "DD-PBE0": -0.91, "HISS": -0.46, "HSE06, relaxed": -0.33}, "HSE06's_mean_by_the_metals": {"Ga2Zn": "-1.11 at 4 sites", "GaZn2": "-1.15 at 3 sites", "In2Zn2": "-1.00 at 3 sites", "InGaZn2": "-1.03 at 6 sites", "InZn2": "-0.79 at 3 sites"}, "note": "It leaves out any site whose level is buried in the valence band in one of these methods, and so may be too shallow. At 10 of those 22 sites it rests on a form that is shallow in r²SCAN, with a filled level over the conduction edge or within 0.3 eV of it, and half or more of such forms ionised in a larger cell."}, "the energy of filling the same site's vacancy from H₂, from charge 0 to +1, for each H and with electrons at the conduction edge, in eV": {"sites": 22, "mean": {"r²SCAN": -0.48, "HSE06": -0.23, "DD-PBE0": 0.15, "HISS": -0.05, "HSE06, relaxed": -0.2}, "standard_deviation": {"r²SCAN": 0.36, "HSE06": 0.37, "DD-PBE0": 0.37, "HISS": 0.38, "HSE06, relaxed": 0.37}, "least": {"r²SCAN": -1.22, "HSE06": -1.04, "DD-PBE0": -0.69, "HISS": -0.98, "HSE06, relaxed": -1.01}, "most": {"r²SCAN": 0.07, "HSE06": 0.36, "DD-PBE0": 0.75, "HISS": 0.57, "HSE06, relaxed": 0.38}, "HSE06's_mean_by_the_metals": {"Ga2Zn": "-0.22 at 4 sites", "GaZn2": "-0.55 at 3 sites", "In2Zn2": "-0.11 at 3 sites", "InGaZn2": "-0.27 at 6 sites"}}, "the energy of filling the same site's vacancy from H₂, from charge +2 to +1, for each H and with electrons at the conduction edge, in eV": {"sites": 21, "mean": {"r²SCAN": -0.37, "HSE06": -0.55, "DD-PBE0": -0.98, "HISS": -0.95, "HSE06, relaxed": -0.58}, "standard_deviation": {"r²SCAN": 0.47, "HSE06": 0.49, "DD-PBE0": 0.49, "HISS": 0.52, "HSE06, relaxed": 0.48}, "least": {"r²SCAN": -1.23, "HSE06": -1.37, "DD-PBE0": -1.8, "HISS": -1.82, "HSE06, relaxed": -1.39}, "most": {"r²SCAN": 0.48, "HSE06": 0.21, "DD-PBE0": -0.26, "HISS": -0.3, "HSE06, relaxed": 0.18}, "HSE06's_mean_by_the_metals": {"Ga2Zn": "-0.38 at 3 sites", "GaZn2": "-0.59 at 3 sites", "InGaZn2": "-0.44 at 6 sites"}}, "the barrier of the lowest hop found at charge +1 (from H on metal to a hydroxyl), in eV": {"sites": 20, "mean": {"r²SCAN": 1.17, "HSE06": 1.23, "DD-PBE0": 1.28, "HISS": 1.45, "HSE06, relaxed": 1.23}, "standard_deviation": {"r²SCAN": 0.33, "HSE06": 0.35, "DD-PBE0": 0.35, "HISS": 0.38, "HSE06, relaxed": 0.34}, "least": {"r²SCAN": 0.6, "HSE06": 0.62, "DD-PBE0": 0.66, "HISS": 0.77, "HSE06, relaxed": 0.62}, "most": {"r²SCAN": 1.96, "HSE06": 2.03, "DD-PBE0": 2.08, "HISS": 2.28, "HSE06, relaxed": 2.02}, "HSE06's_mean_by_the_metals": {"Ga2Zn": "1.20 at 4 sites", "GaZn2": "1.27 at 3 sites", "In2Zn2": "1.30 at 3 sites", "InGaZn2": "1.19 at 4 sites"}}, "log10 of the rate per second of the lowest hop found at charge +1 (from H on metal to a hydroxyl), at 100 °C": {"sites": 20, "mean": {"r²SCAN": -1.2, "HSE06": -2.0, "DD-PBE0": -2.7, "HISS": -5.0, "HSE06, relaxed": -2.0}, "standard_deviation": {"r²SCAN": 4.4, "HSE06": 4.5, "DD-PBE0": 4.6, "HISS": 5.0, "HSE06, relaxed": 4.5}}, "log10 of the rate per second of the lowest hop found at charge +1 (from H on metal to a hydroxyl), at 250 °C": {"sites": 20, "mean": {"r²SCAN": 2.9, "HSE06": 2.3, "DD-PBE0": 1.8, "HISS": 0.2, "HSE06, relaxed": 2.3}, "standard_deviation": {"r²SCAN": 3.1, "HSE06": 3.2, "DD-PBE0": 3.3, "HISS": 3.5, "HSE06, relaxed": 3.2}}, "log10 of the rate per second of the lowest hop found at charge +1 (from H on metal to a hydroxyl), at 400 °C": {"sites": 20, "mean": {"r²SCAN": 5.2, "HSE06": 4.8, "DD-PBE0": 4.4, "HISS": 3.1, "HSE06, relaxed": 4.8}, "standard_deviation": {"r²SCAN": 2.4, "HSE06": 2.5, "DD-PBE0": 2.6, "HISS": 2.7, "HSE06, relaxed": 2.5}}, "the barrier of the lowest hop found at charge +1 (H moves among the metals), in eV": {"sites": 14, "mean": {"r²SCAN": 1.59, "HSE06": 1.65, "DD-PBE0": 1.66, "HISS": 1.74, "HSE06, relaxed": 1.65}, "standard_deviation": {"r²SCAN": 0.76, "HSE06": 0.79, "DD-PBE0": 0.81, "HISS": 0.89, "HSE06, relaxed": 0.79}, "least": {"r²SCAN": 0.46, "HSE06": 0.41, "DD-PBE0": 0.4, "HISS": 0.31, "HSE06, relaxed": 0.41}, "most": {"r²SCAN": 2.79, "HSE06": 2.94, "DD-PBE0": 2.99, "HISS": 3.23, "HSE06, relaxed": 2.93}, "HSE06's_mean_by_the_metals": {"GaZn2": "1.78 at 3 sites", "InGaZn2": "1.64 at 3 sites"}}, "log10 of the rate per second of the lowest hop found at charge +1 (H moves among the metals), at 100 °C": {"sites": 14, "mean": {"r²SCAN": -8.3, "HSE06": -9.0, "DD-PBE0": -9.2, "HISS": -10.3, "HSE06, relaxed": -9.0}, "standard_deviation": {"r²SCAN": 10.1, "HSE06": 10.4, "DD-PBE0": 10.6, "HISS": 11.7, "HSE06, relaxed": 10.4}}, "log10 of the rate per second of the lowest hop found at charge +1 (H moves among the metals), at 250 °C": {"sites": 14, "mean": {"r²SCAN": -2.1, "HSE06": -2.6, "DD-PBE0": -2.8, "HISS": -3.5, "HSE06, relaxed": -2.7}, "standard_deviation": {"r²SCAN": 7.2, "HSE06": 7.4, "DD-PBE0": 7.6, "HISS": 8.3, "HSE06, relaxed": 7.4}}, "log10 of the rate per second of the lowest hop found at charge +1 (H moves among the metals), at 400 °C": {"sites": 14, "mean": {"r²SCAN": 1.3, "HSE06": 0.9, "DD-PBE0": 0.8, "HISS": 0.2, "HSE06, relaxed": 0.9}, "standard_deviation": {"r²SCAN": 5.6, "HSE06": 5.8, "DD-PBE0": 5.9, "HISS": 6.4, "HSE06, relaxed": 5.8}}}